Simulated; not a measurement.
{"formula": "BaSrCa2Au", "space_group": "P4/mmm", "property": "optical response and colour of a metal", "method": {"name": "r²SCAN", "program": "dft", "known_error": "In our tests on 21 metals, its reflectance near 633 nm missed the measured one by 4 percentage points in the median, but by 19 to 28 in copper, TiN and AuAl₂, and in an earlier test by 38 in VN."}, "notes": ["The spectrum is that of independent particles, without local fields or spin–orbit coupling. The free electrons' damping isn't calculated, but taken as 0.1 eV. The transitions between bands are smeared by 0.1 eV, and their lifetimes, which would smooth peaks and dips, are left out.", "A reflectance is a flat surface's at normal incidence, and the colour is that of its mirror reflection in daylight. They and ε are means over polarisations. The film is free-standing and has that mean ε, and the sunlight is AM1.5G. The sphere is far smaller than the wavelength, and a value for a range is a mean over photon energy. The dip is the lowest clear local minimum from 390 to 750 nm, and its place is only rough.", "r²SCAN puts the filled d bands of Au too high, so any transitions from them begin too low, in a true metal by some tenths of an eV. These are the figures of the magnetic order that is given, and can change much with that order. The plasma energy and colour can be far off if the moments are false.", "The lowest plasmon is taken as the first energy at which ε₁ rises through zero with an ε₂ under 2, or under 5 if that zero is sharp. The strongest peak of energy loss can lie far higher.", "The remaining notes are on the crystal's structure and ground state.", "r²SCAN can give a metal moments that are too large, or that the real one lacks, and can choose the wrong order."], "values": {"unscreened_plasma_energy_of_free_electrons_eV": 2.69, "polarisation_of_plasmon_and_onset": "none, as they are those of the mean ε", "lowest_plasmon_eV": 4.17, "interband_onset_eV": null, "width_of_clear_window_above_plasmon_eV": 0.0, "reflectance_percent": {"450 nm": 57, "550 nm": 49, "633 nm": 58, "650 nm": 58}, "permittivity_at_633_nm": {"ε1": -5.5, "ε2": 8.1}, "dip_in_reflectance": {"wavelength_nm": 520, "reflectance_percent": 46}, "interband_ε2": {"0.5 eV": 39, "0.75 eV": 25, "1 eV": 24, "1.25 eV": 21, "1.5 eV": 14, "2 eV": 7.5, "3 eV": 4.0, "5 eV": 2.5}, "plasmonic_quality_−ε1/ε2_at_633_nm": 0.69, "colour_CIELAB": {"L*": 76, "a*": 8, "b*": -3, "C*": 9}, "sunlight_absorbed_by_an_opaque_piece_percent": 42, "daylight_through_a_10_nm_film_percent": 50, "width_of_hyperbolic_range_eV": 0.0, "absorption_of_a_small_sphere_in_water_um2_per_um3": {"400 to 700 nm": 46, "700 to 1350 nm": 8.6}, "mean_interband_ε2_from_800_to_2500_nm": 23}, "structure": {"cell": {"a": 5.944, "c": 6.177}, "sites": [["Ba", "1a", 0, 0, 0], ["Sr", "1c", 0.5, 0.5, 0], ["Ca", "2e", 0, 0.5, 0.5], ["Au", "1d", 0.5, 0.5, 0.5]], "relaxed_in": "r²SCAN", "starting_structure": "a calculated one from the Alexandria database"}, "ground_state": {"method": "r²SCAN", "program": "dft", "energy_above_hull_meV_per_atom": null, "magnetic_order": "ferromagnetic"}, "notes_on_the_results": {"notes": ["With the transitions between bands, the lowest plasmon lies at 4.17 eV, where the mean ε₁ rises through zero and ε₂, with the free electrons' part, is 1.2. By axis, the lowest plasmons are: 4.21 eV across c and 4.11 eV (a zero at 0.82 eV is too damped) along c.", "Up to 8 eV, the mean ε₂ of the transitions between bands has local peaks of 3.0 at 5.6 eV and 1.4 at 7.4 eV. It is already over 1 at 0.3 eV, the lowest energy that is looked at, so no onset is given. It is over 1 at the plasmon, so no clear window, in which it would stay under 1, opens there.", "At 633 nm, depending on the polarisation, it reflects 59% across c and 55% along c, a contrast of 3 points by the unrounded values.", "Between 0.5 and 5 eV, a small sphere of it in water absorbs with its most prominent peak at 3.60 eV, where its cross-section for each volume is 124 μm² per μm³ and ε is −2.3 + 2.2i for the polarisation that absorbs most. The sphere's plasmon needs ε₁ near −3.5 and a small ε₂.", "From 7.31 eV to 8 eV, the highest that is looked at, ε₁ is negative for one polarisation and positive for another, and that is the widest of several such stretches. But to count as hyperbolic it has to be larger in size than ε₂ in both, and no such range is 0.05 eV wide. Within that stretch it comes nearest at 7.45 eV, where ε is −0.18 + 1.4i across c and 0.19 + 1.5i along c.", "The remaining notes are on the crystal's structure and ground state.", "In a run with spin–orbit coupling the net moment vanishes, but small opposed moments remain on the atoms. The magnetic orders were compared without the coupling, which can change which is lowest.", "The run with spin–orbit coupling was repeated from larger moments and by direct minimisation, which found no lower state. No other order of spins was started. On the same coarse k-mesh, a run without the coupling has 66% of the ground state's largest moment, so these runs can't show what the coupling does to the ground state's own moments. The first runs, with the coupling and without it, were on the DFT code, and the repeats on 0.2.0."]}, "run_times": {"this_property": ["r²SCAN single point with independent-particle optics (5 atoms, 392 k-points, 196-point k-mesh for the optics, 108 bands, k·p interpolation between the k-points, spin-polarised): 84 s on 4 vCPUs (AMD EPYC)."]}}